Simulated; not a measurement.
{"subject": "Segregation of Cu to the coincidence interface of Ru(0001) with Ti(0001)", "series": ["Guests at the coincidence interface of Ru(0001) with Ti(0001), in which the guest changes", "Cu at the interfaces of Ru (hcp), in which the other material or the faces that meet changes"], "method": "Plane-wave PAW r²SCAN, at a cutoff of 450 eV, with no spin–orbit coupling, zero-point energy or entropy. The periodic cell has 148 sites and one guest for every 1.01 nm² of the interface, 10.8 Å from its images. Its size is fixed, and its second interface, whose atoms are held, is 12.8 Å away across the Ru. The learned potential PET-MAD proposed forms at the interface from 27 starts. r²SCAN relaxed 7 of those forms, mostly the likeliest to be lowest. The perfect crystal, in a cell of 96 sites, was searched likewise. The starts had the guest both on sites and in holes, and an atom that it replaces goes to the perfect crystal. A guest beside a vacancy wasn't tried, and a large one may lie lower there. Nor was it tried on the sites of the Ti or inside that, where it may lie lower. Relaxations ran to 0.015 eV/Å, looser than the program's default, on 4 k-points with a Gaussian smearing of 0.25 eV. Each energy is a single point on 25 k-points, at a smearing of 0.15 eV, with a search for lower electronic states, extrapolated to no smearing. In those the program solves a few k-points and interpolates to the rest, which isn't its default, and the search's trials take a coarser mesh. The other cells' meshes are about as dense. The other methods are such single points on r²SCAN's lowest structures, scaled to their own volume of Ru: PBEsol (360 eV, lengths × 0.9954) and RPBE (360 eV, lengths × 1.0116). Neighbours are an element's atoms up to 1.25 times as far as its nearest. A Bader charge is left out where the program warned that the basins are ill-defined. A segregation energy is a form's energy less that of the guest's lowest form in the perfect crystal, so a negative one means that the interface binds it. Whether the guest would dissolve or precipitate isn't tested.", "known_errors": "In our tests on 6 cases at interfaces, twice the area moved the lowest segregation energy by 0.04 eV on average (8% of the mean size, and at most 0.11 eV), and the change in the work of separation by 0.07 eV on average (8% of the mean size, and at most 0.18 eV). Harder searches on other potentials found a form over 0.05 eV lower, in the bulk or at the interface, in none of 20 random cases, and on the faces in 4 of 20. None of those tests had a compound wire or SiO2. ", "lab_check": "Too few measurements could be compared to pass or fail our segregation energies at interfaces. Against the only one, a loosely measured enthalpy at Al's interface with Al₂O₃, r²SCAN bound the guest too weakly, by 57% of the measured size.", "clean_interface": {"method": "r²SCAN", "surface_cells_of_wire_and_partner": [16, 13], "angle_between_their_shortest_lattice_vectors_deg": 13.9, "wire_strain_percent": 0, "partner_principal_strains_percent": [2.2, 2.2], "wire_thickness_A": 12.8, "partner_thickness_A": 9.0, "wire_atoms_in_a_full_layer": 16, "wire_atoms_added_at_the_interface": 0, "wires_outer_layers": [{"atoms": 16, "spacing_from_the_partners_first_layer_A": 2.14}], "pairs_across_the_interface": {"Ru-Ti": {"shortest_A": 2.32, "within_3.67_A": {"pairs_per_nm2": 53.3, "mean_A": 2.91}}}, "work_of_separation_J_m2": 5.01, "work_of_parting_one_layer_within_the_wire_J_m2": 4.37, "found_by": "learned potentials' searches over translations and the number of the wire's atoms, with the lowest forms relaxed in r²SCAN. The orientation and termination were chosen, and the interface was kept sharp."}, "in_the_perfect_crystal": [{"form": "in place of Ru", "r²SCAN": {"site_without_the_guest": {"neighbours": "12 Ru at a mean 2.67 Å", "Voronoi_volume_A3": 13.5}, "guest_to_neighbours_A": {"Ru": [2.65, 2.65, 2.65, 2.65, 2.65, 2.65, 2.71, 2.71, 2.71, 2.71, 2.71, 2.71]}, "guest_Voronoi_volume_A3": 13.6, "largest_move_of_the_host_A": 0.02, "guest_Bader_charge_e": 0.07, "guest_Hirshfeld_moment_muB": 0.0}, "PBEsol": {"guest_Hirshfeld_moment_muB": 0.0}, "RPBE": {"guest_Hirshfeld_moment_muB": 0.0}}], "at_the_interface": [{"form": "in place of Ru, 1.1 Å from the plane (the roomiest site)", "such_places_per_nm2": 2.96, "r²SCAN": {"site_without_the_guest": {"neighbours": "1 Ti at a mean 2.32 Å and 9 Ru at a mean 2.68 Å", "Voronoi_volume_A3": 14.0}, "guest_to_neighbours_A": {"Ti": [2.39], "Ru": [2.52, 2.55, 2.56, 2.65, 2.67, 2.68, 2.69, 2.7, 2.72]}, "guest_Voronoi_volume_A3": 13.5, "largest_move_of_the_host_A": 0.18, "guest_Hirshfeld_moment_muB": 0.0}, "PBEsol": {"guest_Hirshfeld_moment_muB": 0.0}, "RPBE": {"guest_Hirshfeld_moment_muB": 0.0}}, {"form": "in place of Ru, 1.1 Å from the plane", "such_places_per_nm2": 2.96, "r²SCAN": {"site_without_the_guest": {"neighbours": "3 Ti at a mean 2.77 Å and 9 Ru at a mean 2.69 Å", "Voronoi_volume_A3": 13.9}, "guest_to_neighbours_A": {"Ru": [2.63, 2.63, 2.66, 2.66, 2.67, 2.67, 2.69, 2.72, 2.79], "Ti": [2.69, 2.71, 2.94]}, "guest_Voronoi_volume_A3": 13.9, "largest_move_of_the_host_A": 0.14, "guest_Hirshfeld_moment_muB": 0.0}}, {"form": "in place of Ru, 1.1 Å from the plane", "such_places_per_nm2": 0.99, "r²SCAN": {"site_without_the_guest": {"neighbours": "9 Ru at a mean 2.69 Å and 3 Ti at a mean 2.73 Å", "Voronoi_volume_A3": 13.9}, "guest_to_neighbours_A": {"Ru": [2.65, 2.65, 2.65, 2.69, 2.69, 2.69, 2.75, 2.75, 2.75], "Ti": [2.73, 2.74, 2.74]}, "guest_Voronoi_volume_A3": 14.0, "largest_move_of_the_host_A": 0.03, "guest_Hirshfeld_moment_muB": 0.0}}, {"form": "in place of Ru, 1.1 Å from the plane", "such_places_per_nm2": 2.96, "r²SCAN": {"site_without_the_guest": {"neighbours": "1 Ti at a mean 2.38 Å and 9 Ru at a mean 2.69 Å", "Voronoi_volume_A3": 14.0}, "guest_to_neighbours_A": {"Ti": [2.48, 3.01], "Ru": [2.58, 2.61, 2.63, 2.64, 2.67, 2.69, 2.73, 2.78, 2.78]}, "guest_Voronoi_volume_A3": 14.0, "largest_move_of_the_host_A": 0.08, "guest_Hirshfeld_moment_muB": 0.0}}, {"form": "in place of Ru, 1.1 Å from the plane", "such_places_per_nm2": 2.96, "r²SCAN": {"site_without_the_guest": {"neighbours": "2 Ti at a mean 2.61 Å and 9 Ru at a mean 2.70 Å", "Voronoi_volume_A3": 14.0}, "guest_to_neighbours_A": {"Ti": [2.54, 2.81, 3.16], "Ru": [2.59, 2.64, 2.64, 2.68, 2.69, 2.71, 2.74, 2.75, 2.75]}, "guest_Voronoi_volume_A3": 14.1, "largest_move_of_the_host_A": 0.05, "guest_Hirshfeld_moment_muB": 0.0}}, {"form": "in place of Ru, 1.0 Å from the plane", "such_places_per_nm2": 2.96, "r²SCAN": {"site_without_the_guest": {"neighbours": "2 Ti at a mean 2.61 Å and 9 Ru at a mean 2.70 Å", "Voronoi_volume_A3": 14.0}, "guest_to_neighbours_A": {"Ti": [2.56, 2.8, 3.2], "Ru": [2.6, 2.64, 2.64, 2.67, 2.67, 2.7, 2.72, 2.76, 2.81]}, "guest_Voronoi_volume_A3": 14.2, "largest_move_of_the_host_A": 0.06, "guest_Hirshfeld_moment_muB": 0.0}}, {"form": "in place of Ru, 3.3 Å from the plane (the tightest site)", "such_places_per_nm2": 0.99, "r²SCAN": {"site_without_the_guest": {"neighbours": "12 Ru at a mean 2.66 Å", "Voronoi_volume_A3": 13.4}, "guest_to_neighbours_A": {"Ru": [2.59, 2.59, 2.59, 2.62, 2.62, 2.62, 2.7, 2.7, 2.7, 2.73, 2.73, 2.73]}, "guest_Voronoi_volume_A3": 13.3, "largest_move_of_the_host_A": 0.08, "guest_Bader_charge_e": 0.09, "guest_Hirshfeld_moment_muB": 0.0}}], "cohesion": {"method": "The cell is parted between its two materials by 13 Å of vacuum, with a dipole correction, and relaxed. The change in the work of separation is the guest's energy on the faces less that in its lowest form at the interface (Rice and Wang's measure), so a positive one strengthens it and a negative one embrittles it. This is ideal brittle parting, with no plasticity, and it matters only as far as the guest gathers there. r²SCAN relaxed 6 of the potential's forms on the faces. The two materials stay joined at the cell's second interface.", "lab_check": "This sort missed its lab check, of the sign of a guest's effect on adhesion. With the guest in the lowest form that counted on either face, r²SCAN (in some cases r²SCAN+rVV10) had the right sign in 12 of 13 cases where it lowers a measured adhesion, and in 6 of 11 where it raises one (3 of 11 before we found values on oxides' faces unsound, and stopped counting them). With the guest kept on the wire's face those were 9 of 13 and 9 of 11. Most of the measurements are loose, and a bare face can be far more reactive than a real one.", "doubts": ["Some of these results are doubtful; see the notes after them."], "with_the_guest_on_the_face_of_the_wire": {"form": "in place of Ru, in the outermost plane of the face of Ru", "r²SCAN": {"site_without_the_guest": {"neighbours": "9 Ru at a mean 2.66 Å"}, "guest_to_neighbours_A": {"Ru": [2.66, 2.66, 2.66, 2.71, 2.71, 2.71, 2.71, 2.71, 2.71]}, "largest_move_of_the_host_A": 0.04, "guest_Bader_charge_e": 0.02, "guest_Hirshfeld_moment_muB": 0.0, "change_in_work_function_eV": -0.04}, "PBEsol": {"guest_Hirshfeld_moment_muB": 0.0}, "RPBE": {"guest_Hirshfeld_moment_muB": 0.0}, "change_in_work_of_separation_eV_per_guest": {"r²SCAN": -0.29, "PBEsol": -0.3, "RPBE": -0.34}, "at_this_coverage": {"r²SCAN": {"J_m2": -0.05, "percent_of_the_clean_work": -0.9}}}, "with_the_guest_on_the_face_of_the_other_material": {"form": "added, 1.8 Å beyond the outermost plane of the face of Ti", "r²SCAN": {"guest_to_neighbours_A": {"Ti": [2.54, 2.54, 2.55]}, "largest_move_of_the_host_A": 0.07, "guest_Hirshfeld_moment_muB": 0.22, "change_in_work_function_eV": -0.02}, "PBEsol": {"guest_Hirshfeld_moment_muB": 0.02}, "RPBE": {"guest_Hirshfeld_moment_muB": 0.14}, "change_in_work_of_separation_eV_per_guest": {"r²SCAN": 0.03}, "at_this_coverage": {"r²SCAN": {"J_m2": 0.0, "percent_of_the_clean_work": 0.1}}}, "notes_on_the_results": {"doubts": ["In r²SCAN, PBEsol and RPBE, on the faces, the cell without the guest is magnetic, and the guest can change its moments.", "The clean Ru parts more easily within itself, so this isn't where the joint would break, and its own atoms may also gain by staying on the other face."]}}, "structure": {"about": "The lowest form at the interface, relaxed in r²SCAN, in Å, from the guest outwards. The interface is normal to z.", "cell": [[10.817, 0.0, 0.0], [-5.408, 9.368, 0.0], [-5.408, 3.123, 21.861]], "atoms": "Cu 0.00 0.00 0.00; Ti 0.43 -0.11 2.35; Ru -1.32 -0.79 -1.99; Ru 0.05 1.56 -2.01; Ru 1.39 -0.79 -2.00; Ru 1.43 2.22 0.18; Ru -2.65 0.05 0.27; Ru 1.33 -2.31 0.25; Ru -1.20 2.40 0.20; Ru -1.36 -2.31 0.26; Ru 2.71 -0.09 0.20; Ti -2.54 -0.89 2.41; Ru -2.64 1.57 -1.93; Ti -1.90 1.99 2.38; Ru 0.03 -3.12 -1.91; Ru 2.77 1.54 -1.95; Ti -0.41 -3.00 2.36; Ti 1.11 2.94 2.36; Ti 3.23 0.75 2.34; Ru 0.04 0.00 -4.07; Ti 2.49 -2.27 2.36; Ru -3.99 -0.77 -1.92; Ru -2.66 -3.14 -1.91; Ru -1.30 3.92 -1.94; Ru 1.41 3.88 -1.94; Ru 2.74 -3.11 -1.92; Ru 4.11 -0.78 -1.93; Ru -3.95 2.39 0.25; Ru -4.03 -2.32 0.23; Ru 0.11 4.70 0.23; Ru 4.14 -2.35 0.24; Ru -2.67 0.00 -4.05; Ti -0.05 1.57 4.60; Ru -1.32 -2.35 -4.05; Ru -1.32 2.35 -4.07; Ru 1.39 -2.35 -4.05; Ti -0.86 -1.28 4.64; Ru 1.41 2.35 -4.07; Ru 2.76 -0.01 -4.06; Ti 2.04 -0.59 4.64; Ru -5.34 -0.03 0.24; Ru 2.79 -4.63 0.25; Ti -4.73 1.32 2.34; Ti -3.37 -3.62 2.35; Ti -0.98 4.90 2.37; Ti -3.01 0.86 4.68; Ru -5.34 1.56 -1.92; Ru -4.00 3.92 -1.91; Ti 2.85 2.31 4.65; Ti 1.20 -3.47 4.66; Ti 5.31 -1.55 2.42; Ru -4.01 2.34 -4.03; Ti -3.86 4.21 2.35; Ru 0.04 -4.68 -4.04; Ru 4.10 -2.34 -4.04; Ru 4.11 2.34 -4.04; Ti -2.13 3.74 4.65; Ti -3.80 -2.01 4.70; Ru -1.32 -0.78 -6.21; Ru 0.03 1.57 -6.20; Ru 1.40 -0.77 -6.21; Ti 0.79 4.51 4.67; Ru 5.46 -3.12 -1.92; Ru 2.75 -4.68 -4.03; Ru 5.45 0.00 -4.04; Ti 4.11 -2.76 4.70; Ru 0.04 -3.12 -6.18; Ru -2.67 1.55 -6.19; Ti 0.43 -0.11 6.94; Ru 2.73 1.56 -6.20; Ru -6.67 2.29 0.23; Ru -5.37 4.68 0.21; Ti -1.69 2.04 6.92; Ti -2.46 -0.82 6.95; Ru 2.75 -3.12 -6.20; Ru 4.09 -0.78 -6.20; Ti -5.05 3.02 4.64; Ti -5.90 0.14 4.68; Ti 1.22 2.80 6.92; Ti -0.43 -2.97 6.97; Ti 3.27 0.65 6.94; Ti 2.49 -2.27 6.97; Ti -6.73 3.57 2.36; Ru -6.71 3.89 -1.92; Ru 5.45 -4.68 -4.04; Ru 6.80 -2.34 -4.04; Ru 0.04 0.00 -8.32; Ru 1.39 -5.47 -6.17; Ru 5.44 1.56 -6.19; Ti -4.61 1.32 6.97; Ti -0.86 4.89 6.95; Ru -1.30 -2.34 -8.30; Ru 1.40 -2.33 -8.29; Ru -2.67 -0.01 -8.32; Ru -1.34 2.33 -8.33; Ru 1.37 2.36 -8.33; Ru 2.74 0.02 -8.33; Ru 5.44 -3.12 -6.20; Ti -3.76 4.20 6.98; Ti -5.42 -1.54 7.00; Ru 4.09 -5.47 -6.20; Ru 6.79 -0.78 -6.20; Ru -8.06 4.61 0.26; Ti 0.02 1.57 9.19; Ti -0.73 -1.28 9.27; Ru -4.03 2.32 -8.28; Ru 0.03 -4.68 -8.27; Ti 2.09 -0.71 9.25; Ru 4.07 2.36 -8.29; Ru 4.08 -2.34 -8.31; Ti -2.99 0.90 9.25; Ru 2.72 -4.70 -8.29; Ru 5.43 0.01 -8.31; Ti -7.13 5.20 4.65; Ti -3.60 -1.91 9.25; Ti -2.07 3.63 9.27; Ru 8.16 -4.68 -4.03; Ti -6.68 3.50 6.97; Ti 0.95 4.50 9.25; Ru 0.02 1.57 -10.45; Ti 4.22 -2.93 9.25; Ru -1.27 -0.80 -10.49; Ru 1.43 -0.78 -10.48; Ru 6.78 -5.46 -6.20; Ru 8.14 -3.11 -6.19; Ru 0.12 -3.14 -10.40; Ru -2.72 1.51 -10.48; Ru 2.71 1.64 -10.49; Ru 5.41 -4.68 -8.32; Ti -5.04 3.03 9.26; Ru 6.79 -2.34 -8.31; Ti -5.98 0.18 9.25; Ru 4.09 -0.80 -10.48; Ru 2.76 -3.18 -10.46; Ti -4.13 5.82 9.26; Ru 1.29 -5.54 -10.40; Ru 5.35 1.56 -10.46; Ru 5.43 -3.09 -10.48; Ti -7.97 2.34 9.27; Ru 6.75 -0.78 -10.48; Ru 8.12 -4.67 -8.28; Ru 4.02 -5.51 -10.49; Ti -8.76 5.67 6.97; Ru 9.49 -5.46 -6.17; Ti -7.00 5.21 9.26; Ru 6.75 -5.40 -10.48; Ru 8.16 -3.05 -10.46; Ru 9.45 -5.36 -10.40"}, "run_times": ["relaxations with the learned potential PET-MAD, which propose the guest's sites, 3 runs (96 to 148 atoms): 134 to 236 s each on 16 vCPUs (AMD EPYC, Intel Xeon).", "r²SCAN relaxation, 12 runs (96 to 148 atoms): 79 to 1,229 s each on 8 vCPUs (AMD EPYC, Intel Xeon).", "r²SCAN single point, with a search for lower electronic states, in the DFT code, 2 runs (96 atoms): 659 to 863 s each on 8 vCPUs (AMD EPYC).", "PBEsol stresses of the perfect crystal, for its lattice, in the DFT code (2 atoms): 13 s on 16 vCPUs (AMD EPYC).", "PBEsol single point, with a search for lower electronic states, in the DFT code, 2 runs (96 atoms): 295 to 417 s each on 8 vCPUs (AMD EPYC).", "RPBE stresses of the perfect crystal, for its lattice, in the DFT code (2 atoms): 13 s on 16 vCPUs (AMD EPYC).", "RPBE single point, with a search for lower electronic states, in the DFT code, 2 runs (96 atoms): 255 to 420 s each on 8 vCPUs (AMD EPYC).", "r²SCAN single point, with a search for lower electronic states, in the DFT code, 8 runs (148 atoms): 1,198 to 3,095 s each on 16 vCPUs (AMD EPYC, Intel Xeon, Intel Xeon 6975P-C).", "PBEsol single point, with a search for lower electronic states, in the DFT code, 2 runs (148 atoms): 515 to 884 s each on 16 vCPUs (AMD EPYC, Intel Xeon).", "RPBE single point, with a search for lower electronic states, in the DFT code, 2 runs (148 atoms): 999 to 2,495 s each on 16 vCPUs (Intel Xeon).", "r²SCAN relaxation (148 atoms): 23 s on one H200.", "r²SCAN relaxation, 7 runs (148 to 149 atoms): 785 to 3,112 s each on 16 vCPUs (AMD EPYC, Intel Xeon).", "r²SCAN single point, with a search for lower electronic states, in the DFT code (148 atoms): 45 s on one H200.", "r²SCAN single point, with a search for lower electronic states, in the DFT code, 2 runs (148 to 149 atoms): 1,023 to 2,318 s each on 32 vCPUs (AMD EPYC, AMD EPYC 9755).", "PBEsol single point, with a search for lower electronic states, in the DFT code, 3 runs (148 to 149 atoms): 981 to 2,176 s each on 32 vCPUs (AMD EPYC, Intel Xeon).", "RPBE single point, with a search for lower electronic states, in the DFT code, 3 runs (148 to 149 atoms): 627 to 1,552 s each on 32 vCPUs (Intel Xeon)."]}